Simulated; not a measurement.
{"reaction": "Se(NiPr2)2 → Se(NHiPr)(NiPr2) + propene", "what": "Loss of an alkene from NiPr2 in bis(diisopropylamido)selenium, in the gas", "ligands": {"NiPr2": "diisopropylamido", "NHiPr": "isopropylamido"}, "about": "Each species is calculated as one uncharged molecule in vacuum, in its lowest form found, whatever its form in a real solid, liquid or vapour. Molecules are chosen to fill series, and some have never been made.", "series": ["Loss of an alkene from NiPr2 in M(NiPr2)2, in the gas", "Loss of an alkene from X in SeX2, in the gas"], "method": {"program": "The DFT code, in Gaussian basis sets, with all electrons and scalar relativity (X2C).", "structures": "Shapes, conformers and spins were searched with the learned potential OrbMol-v2. The lowest few of each spin were then relaxed in PBE0-D3(BJ), which also gave the harmonic vibrations. That used x2c-TZVPPall on C and H, and the energies' basis on other atoms.", "energies": "Single points on those structures, each with a search for lower electronic states, in x2c-TZVPPall (quadruple zeta from K on) with added diffuse functions, and with no counterpoise correction. Open shells are unrestricted, and so is a singlet where that lowers it. Each species has the spin that is lowest in ωB97M-V, which is the main method. ωB97M(2) is a double hybrid.", "CCSD(T)": "On restricted Hartree–Fock orbitals, in x2c-TZVPPall, plus MP2's change on going to x2c-QZVPPall with added diffuse functions. Hf to Hg instead have cc-pwCVTZ-PP and cc-pwCVQZ-PP, with core potentials. The valence is correlated, with any shells just under it, and the rest is frozen. It isn't extrapolated to a complete basis.", "thermal_terms": "An ideal gas at 1 bar, of rigid rotors with PBE0-D3(BJ)'s unscaled harmonic vibrations. The entropy of modes under about 100 cm⁻¹ is damped by Grimme's formula. Only one conformer counts, so entropies and free energies of floppy molecules are rough. All the methods share these terms, and the spin–orbit shift.", "charges_and_bond_orders": "Intrinsic charges and spin populations come from the DFT code's own form of intrinsic atomic orbitals, and bond orders are Wiberg–Mayer indices in similar orbitals.", "spin_orbit_coupling": "Only degenerate radicals' first-order lowering is counted, from their PBE0 orbitals, or for a free atom from the DFT code's built-in PBE atom."}, "check_against_measurements": "This kind of step is unchecked, as the check had no such case. On 16 measured enthalpies of reductive elimination (of H2, CH4, SiH4 or a halogen, mostly from groups 13 and 14), ωB97M-V is off by a mean of 11 kJ/mol (3.7%), and passes the marks that were set beforehand.", "check_of_the_search": "Of 139 random reactions that were searched again, with 2.5 times the effort and other random starts, 0 of 263 species and 2 of 32 saddles came out over 4 kJ/mol lower. The largest fall in a barrier was 41 kJ/mol (13%). The reaction enthalpies moved by a mean of 0.1 kJ/mol (0.04%). That leaves out 1 whose repeat hadn't ended.", "products_less_reactants": {"enthalpy_at_298_K_kJ_per_mol": {"ωB97M-V": 58.7, "PBE0-D3(BJ)": 66.3, "r²SCAN-D4": 57.7, "ωB97M(2)": 60.6, "CCSD(T)": 56.8}, "agreement": "The 5 values agree on its sign. They span 10 kJ/mol, or 16% of ωB97M-V's.", "its_parts_kJ_per_mol": {"ωB97M-V electronic energy": 67.9, "spin–orbit shift": 0.0, "PBE0-D3(BJ) zero-point energy": -11.5, "heating to 298 K": 2.3}, "PBE0-D3(BJ)_entropy_at_298_K_J_per_mol_K": 193, "ωB97M-V_Gibbs_energy_at_1_bar_kJ_per_mol": {"298 K": 1, "500 K": -38, "700 K": -77}, "D3(BJ)_dispersion's_part_of_PBE0's_value_kJ_per_mol": 23.8}, "barrier": {"path": "One step, in the reactant's spin, in which a hydrogen moves from the alkyl group's second carbon to the ligand's donor atom, whose bond to that group breaks. No other mechanism was searched, and one may be faster.", "search": "It's the lowest found in 48 tries with the learned potential OrbMol-v2, refined in PBE0-D3(BJ). It was followed downhill to both sides in PBE0-D3(BJ) too.", "check_against_measurements": "This kind of step is unchecked, as the check had no such case. A check on 9 measured activation energies (of β-hydride elimination from alkyls of B, Al and Ga, and of the decay of SiH4, Si2H6 and GeH4) missed its marks, as only 5 gave a saddle in PBE0. With ωB97M-V added for such saddles, 9 of the same cases give one, and ωB97M-V is off by a mean of 10 kJ/mol (6.3%), and most on Si2H6, whose saddle lies under its products. Its changes between like molecules are 83% off, and too few are clear for a verdict.", "from_the_separate_reactants_to_the_saddle_without_tunnelling": {"enthalpy_at_298_K_kJ_per_mol": {"ωB97M-V": 268.5, "PBE0-D3(BJ)": 257.6, "r²SCAN-D4": 245.1, "ωB97M(2)": 267.1, "CCSD(T)": 262.4}, "agreement": "The 5 values agree on its sign. They span 23 kJ/mol, or 9% of ωB97M-V's.", "its_parts_kJ_per_mol": {"ωB97M-V electronic energy": 284.1, "spin–orbit shift": 0.0, "PBE0-D3(BJ) zero-point energy": -14.4, "heating to 298 K": -1.2}, "PBE0-D3(BJ)_entropy_at_298_K_J_per_mol_K": -10, "ωB97M-V_Gibbs_energy_at_1_bar_kJ_per_mol": {"298 K": 272, "500 K": 273, "700 K": 274}, "D3(BJ)_dispersion's_part_of_PBE0's_value_kJ_per_mol": -4.2}, "saddle_in_PBE0-D3(BJ)": {"imaginary_wavenumber_cm⁻¹": 998, "breaking": [{"bond": "C–H", "length_Å": 1.698, "order": 0.27}, {"bond": "N–C", "length_Å": 1.583, "order": 0.83}], "forming": [{"bond": "N–H", "length_Å": 1.138, "order": 0.6}], "moving_hydrogen's_intrinsic_charge_e": 0.28, "centre's_intrinsic_charge_e": 0.39, "atoms_Å": "Se 0.000 0.000 0.000; C -1.994 -0.374 -3.356; C -1.937 0.340 -2.013; C -3.283 0.932 -1.626; N -1.381 -0.542 -0.979; C -2.178 -1.699 -0.559; C -2.842 -1.523 0.797; C -1.357 -2.976 -0.612; H -1.011 -0.757 -3.634; H -2.330 0.317 -4.131; H -2.696 -1.211 -3.340; H -1.216 1.154 -2.105; H -3.239 1.421 -0.650; H -4.060 0.164 -1.593; H -3.591 1.673 -2.367; H -2.969 -1.780 -1.309; H -2.092 -1.522 1.591; H -3.526 -2.352 0.992; H -3.404 -0.590 0.856; H -0.529 -2.924 0.099; H -1.973 -3.839 -0.352; H -0.942 -3.130 -1.609; C -2.444 2.775 1.530; C -0.967 2.662 1.353; C -0.406 3.213 0.065; N -0.842 1.086 1.442; C -0.337 0.590 2.754; C -1.165 1.104 3.921; C 1.140 0.893 2.934; H -1.978 1.146 1.430; H -2.760 3.122 2.513; H -2.945 3.331 0.737; H -0.371 3.032 2.189; H -0.473 4.301 0.110; H -0.998 2.883 -0.791; H 0.635 2.936 -0.112; H -0.457 -0.495 2.708; H -1.073 2.183 4.051; H -2.222 0.875 3.787; H -0.810 0.624 4.835; H 1.492 0.466 3.875; H 1.327 1.967 2.964; H 1.742 0.463 2.131"}}, "rates": {"method": "Transition-state theory for this one path, with no tunnelling or recrossing. It's capped where the step or its reverse would outrun the collisions of hard spheres 5 Å across. It's the forward rate alone, in the high-pressure limit, so a small molecule at a reactor's pressure can be far slower, and a surface far faster. The rates aren't checked against measurements, and an error of 10 kJ/mol changes one 8-fold at 300 °C. The methods share their entropies, whose error can be tenfold too, and isn't in the spread.", "200 °C": {"log10_of_the_rate_per_s": {"ωB97M-V": -17.1, "PBE0-D3(BJ)": -15.9, "r²SCAN-D4": -14.5, "ωB97M(2)": -17.0, "CCSD(T)": -16.4}, "spread_across_methods_in_powers_of_ten": 2.6, "in_ωB97M-V": {"set_by": "the saddle", "ΔH_kJ_per_mol": 268, "log10_of_the_prefactor_of_exp(−ΔH/RT)_per_s": 12.5}}, "300 °C": {"log10_of_the_rate_per_s": {"ωB97M-V": -11.8, "PBE0-D3(BJ)": -10.8, "r²SCAN-D4": -9.7, "ωB97M(2)": -11.7, "CCSD(T)": -11.3}, "spread_across_methods_in_powers_of_ten": 2.1, "in_ωB97M-V": {"set_by": "the saddle", "ΔH_kJ_per_mol": 268, "log10_of_the_prefactor_of_exp(−ΔH/RT)_per_s": 12.6}}, "400 °C": {"log10_of_the_rate_per_s": {"ωB97M-V": -8.1, "PBE0-D3(BJ)": -7.2, "r²SCAN-D4": -6.3, "ωB97M(2)": -8.0, "CCSD(T)": -7.6}, "spread_across_methods_in_powers_of_ten": 1.8, "in_ωB97M-V": {"set_by": "the saddle", "ΔH_kJ_per_mol": 268, "log10_of_the_prefactor_of_exp(−ΔH/RT)_per_s": 12.7}}}, "species": [{"species": "Se(NiPr2)2", "name": "bis(diisopropylamido)selenium", "formula": "C12H28N2Se", "spin": "singlet", "starts_relaxed": {"by the learned potential": 52, "by DFT, until clearly higher": 2}, "in_PBE0-D3(BJ)": {"bonds_to_the_centre": [{"ligand": "NiPr2", "count": 1, "distances_Å": {"Se–N": 1.808}, "bond_order": 0.96, "relaxed_force_constant_N_per_m": 322, "ligand's_intrinsic_charge_e": -0.2}, {"ligand": "NiPr2", "count": 1, "distances_Å": {"Se–N": 1.834}, "bond_order": 0.9, "relaxed_force_constant_N_per_m": 224, "ligand's_intrinsic_charge_e": -0.23}], "angles_degrees": {"N–Se–N": [109]}, "centre's_charge_e": {"intrinsic": 0.43, "Bader": 0.76}, "dipole_moment_D": 0.93, "highest_filled_level_eV": -6.05, "orbital_gap_eV": 5.82, "zero_point_energy_kJ_per_mol": 1024.4, "entropy_at_298_K_J_per_mol_K": 606, "strongest_harmonic_infrared_bands_[cm⁻¹,km/mol]": [[1232, 156], [3044, 80], [3051, 131], [3124, 252], [3135, 104]], "atoms_Å": "Se 0.000 0.000 0.000; C -2.347 -0.665 -3.012; C -2.309 0.019 -1.650; C -3.717 0.314 -1.146; N -1.497 -0.734 -0.699; C -2.006 -2.020 -0.232; C -2.558 -1.977 1.187; C -0.977 -3.129 -0.383; H -1.336 -0.814 -3.393; H -2.903 -0.058 -3.731; H -2.838 -1.639 -2.958; H -1.790 0.971 -1.779; H -3.687 0.821 -0.182; H -4.301 -0.603 -1.033; H -4.246 0.952 -1.856; H -2.840 -2.259 -0.900; H -1.752 -1.814 1.903; H -3.043 -2.923 1.438; H -3.283 -1.172 1.305; H -0.108 -2.931 0.248; H -1.401 -4.090 -0.084; H -0.638 -3.202 -1.417; C -1.816 2.843 0.798; C -0.542 2.377 1.481; C 0.678 3.057 0.870; N -0.456 0.917 1.522; C -0.138 0.300 2.808; C -1.268 0.489 3.812; C 1.198 0.748 3.393; H -1.814 2.548 -0.253; H -2.693 2.405 1.276; H -1.902 3.931 0.839; H -0.602 2.694 2.527; H 0.592 4.143 0.953; H 0.765 2.805 -0.189; H 1.596 2.747 1.370; H -0.055 -0.769 2.600; H -1.388 1.538 4.093; H -2.213 0.139 3.395; H -1.061 -0.070 4.727; H 1.410 0.208 4.319; H 1.195 1.814 3.628; H 2.011 0.554 2.691"}}, {"species": "Se(NHiPr)(NiPr2)", "name": "(diisopropylamido)(isopropylamido)selenium", "formula": "C9H22N2Se", "spin": "singlet", "starts_relaxed": {"by the learned potential": 44, "by DFT, until clearly higher": 2}, "in_PBE0-D3(BJ)": {"bonds_to_the_centre": [{"ligand": "NHiPr", "count": 1, "distances_Å": {"Se–N": 1.84}, "bond_order": 0.94, "relaxed_force_constant_N_per_m": 257, "ligand's_intrinsic_charge_e": -0.22}, {"ligand": "NiPr2", "count": 1, "distances_Å": {"Se–N": 1.814}, "bond_order": 0.94, "relaxed_force_constant_N_per_m": 290, "ligand's_intrinsic_charge_e": -0.22}], "angles_degrees": {"N–Se–N": [105]}, "centre's_charge_e": {"intrinsic": 0.43, "Bader": 0.74}, "dipole_moment_D": 2.03, "highest_filled_level_eV": -6.14, "orbital_gap_eV": 5.88, "zero_point_energy_kJ_per_mol": 803.5, "entropy_at_298_K_J_per_mol_K": 534, "strongest_harmonic_infrared_bands_[cm⁻¹,km/mol]": [[602, 79], [1234, 83], [3042, 88], [3116, 54], [3127, 187]], "atoms_Å": "Se 0.000 0.000 0.000; C 1.950 -2.701 0.334; C 0.664 -2.721 -0.468; C 0.710 -3.769 -1.566; N 0.433 -1.419 -1.088; H 1.929 -1.911 1.086; H 2.098 -3.655 0.843; H 2.802 -2.519 -0.325; H -0.166 -2.974 0.207; H -0.229 -3.797 -2.125; H 1.519 -3.551 -2.266; H 0.877 -4.761 -1.143; H -0.257 -1.493 -1.825; C -2.999 1.394 0.309; C -2.810 -0.116 0.376; C -3.101 -0.756 -0.973; N -1.500 -0.512 0.882; C -1.394 -1.007 2.252; C -1.807 0.026 3.294; C -2.153 -2.314 2.448; H -4.009 1.645 -0.024; H -2.833 1.855 1.283; H -2.292 1.830 -0.400; H -3.536 -0.512 1.092; H -2.411 -0.370 -1.729; H -4.116 -0.525 -1.303; H -2.988 -1.840 -0.921; H -0.331 -1.217 2.396; H -1.222 0.940 3.184; H -2.865 0.283 3.201; H -1.651 -0.363 4.303; H -1.840 -3.059 1.716; H -1.968 -2.712 3.447; H -3.232 -2.174 2.349"}}, {"species": "propene", "name": "propene", "formula": "C3H6", "smiles": "C=CC", "spin": "singlet"}], "run_times": ["search over shapes, conformers and spins, with the learned potential OrbMol-v2, 3 runs (9 to 43 atoms): 18 to 569 s each on 4 vCPUs (AMD EPYC).", "PBE0-D3(BJ) relaxations and vibrations, in the DFT code, 2 runs (34 to 43 atoms): 332 to 446 s each on 16 vCPUs (AMD EPYC).", "single points in four functionals, with PBE0's charges and bond orders, in the DFT code, 3 runs (34 to 43 atoms): 163 to 329 s each on 16 vCPUs (AMD EPYC).", "PBE0-D3(BJ) relaxations and vibrations, in the DFT code (9 atoms): 12 s on 4 vCPUs (AMD EPYC).", "single points in four functionals, with PBE0's charges and bond orders, in the DFT code (9 atoms): 27 s on 4 vCPUs (AMD EPYC).", "CCSD(T) in a triple-zeta basis, and MP2 in a quadruple-zeta one, in the DFT code, 3 runs (34 to 43 atoms): 52 to 172 s each on one H200.", "CCSD(T) in a triple-zeta basis, and MP2 in a quadruple-zeta one, in the DFT code (9 atoms): 7 s on 8 vCPUs (AMD EPYC).", "search for the saddle point, with the learned potential OrbMol-v2 (43 atoms): 1,497 s on 4 vCPUs (AMD EPYC).", "PBE0-D3(BJ) saddle search and vibrations, in the DFT code (43 atoms): 1,245 s on 16 vCPUs (AMD EPYC)."]}